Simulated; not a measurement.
{"formula": "ScAu3", "space_group": "I4/mmm", "property": "Mössbauer parameters", "of": {"nucleus": "197Au"}, "method": {"name": "r²SCAN", "program": "dft", "known_error": "Those of linear gold(I) were 11 to 38% too small, and those of square-planar gold(III) up to 1.9 mm/s off, most of all where the measured one is near zero."}, "notes": ["Spin–orbit coupling is left out, which can move the gradients at and beside Au. In our tests it moved some heavy elements' by next to nothing, and Bi's in Bi₂Se₃ by over half.", "The line was fitted to shifts from −1.47 to +2.45 mm/s, so one outside that range may be further off."], "values": {"sites": {"Au1": {"isomer_shift_mm_per_s": null, "quadrupole_splitting_mm_per_s": -0.71, "Vzz_1e21_V_per_m2": -6.72, "asymmetry": 0, "Vzz_axis": "along c"}, "Au2": {"isomer_shift_mm_per_s": null, "quadrupole_splitting_mm_per_s": -0.57, "Vzz_1e21_V_per_m2": -5.41, "asymmetry": 0, "Vzz_axis": "along c"}}}, "structure": {"cell": {"a": 4.227, "c": 8.042}, "sites": [["Sc", "2a", 0, 0, 0], ["Au", "2b", 0, 0, 0.5], ["Au", "4d", 0, 0.5, 0.25]], "relaxed_in": "r²SCAN", "starting_structure": "a calculated one from the Alexandria database"}, "ground_state": {"method": "r²SCAN", "program": "dft", "energy_above_hull_meV_per_atom": 50, "magnetic_order": "none"}, "notes_on_the_results": {"notes": ["The parameters are for atoms at rest. Velocities are for the γ ray of 77.3 keV. The splitting has the sign of eQVzz, for the ground level's tabulated quadrupole moment Q of +547 mb (Stone, IAEA, INDC(NDS)-0833, 2021). A site's number counts its element's sites in the structure's order.", "At Au1 the isomer shift comes out as +1.92 mm/s.", "At Au2 the isomer shift comes out as +2.84 mm/s.", "By Löwdin's projections in the DFT code, Au1's d orbitals hold 9.69 electrons, and dxy + dx²−y² − (dxz + dyz)/2 − dz² is −0.02, with z along the axis of Vzz; Au2's d orbitals hold 9.67 electrons, and dxy + dx²−y² − (dxz + dyz)/2 − dz² is +0.02, with z along the axis of Vzz. These counts move charge from anions to cations, so they compare only between sites with like neighbours, and to about 0.03 electron. A positive imbalance makes Vzz more positive, but uneven p orbitals, which aren't counted, often outweigh it.", "The isomer shift is against a source in Pt, from the density at the nucleus by a straight line that is fitted to the measured shifts of 12 sites. It misses those by nearly a fifth of their range, so the shift isn't given as a value.", "The remaining notes are on the crystal's structure and ground state.", "Another structure of this formula, one built by analogy with a form of LuAu₃, in space group Pmmn, lies 40 meV per atom below the crystal."]}, "run_times": {"this_property": ["r²SCAN single point with electric field gradients (4 atoms, 16,000 k-points): 1.7 min on 4 vCPUs (Intel Xeon).", "r²SCAN single point with electric field gradients on a coarser k-mesh as a check (4 atoms, 5,488 k-points): 17 s on 4 vCPUs (Intel Xeon).", "r²SCAN single point (4 atoms, 3,456 k-points): 37 s on 4 vCPUs (Intel Xeon).", "Together these used 10 vCPU-minutes."]}}